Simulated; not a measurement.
{"formula": "LuNiBi", "space_group": "F-43m", "property": "band gap", "method": {"name": "HSE06, without phonons or spin–orbit coupling, but for the values that name the coupling", "program": "dft", "known_error": "In our tests on eight compounds of Cr, Fe, Co or Ni without moments, HSE06's gap was always wider than the measured one, by 0.5 to 2.3 eV, about as much as it lay above plain r²SCAN's."}, "notes": ["The change that spin–orbit coupling makes to the gap is from HSE06 made self-consistent with it."], "structure": {"cell": {"a": 6.352}, "sites": [["Lu", "4a", 0, 0, 0], ["Ni", "4c", 0.25, 0.25, 0.25], ["Bi", "4b", 0.5, 0.5, 0.5]], "relaxed_in": "r²SCAN", "starting_structure": "a calculated one from the Materials Project"}, "values": {"band_gap_eV": 0.21, "gap_type": "indirect", "valence_top_at": "Γ", "conduction_bottom_at": "X", "least_direct_gap_eV": 0.74, "least_direct_gap_at": "Γ", "band_gap_with_spin_orbit_eV": 0.08, "least_direct_gap_with_spin_orbit_eV": 0.67}, "ground_state": {"method": "r²SCAN", "program": "dft", "energy_above_hull_meV_per_atom": 0, "band_gap_eV": 0.21, "band_gap_with_spin_orbit_eV": 0.14, "magnetic_order": "none"}, "notes_on_the_results": {"notes": ["The coupling changes the ground state's gap, and its direct gaps on average, by so little that the bands are taken not to be inverted by it."]}, "run_times": {"this_property": ["HSE06 single point (3 atoms, 6×6×6 k-mesh): 13 s on 16 vCPUs (AMD EPYC).", "HSE06 single point with band energies (3 atoms, 6×6×6 k-mesh, bands at 2 k-points): 19 s on 16 vCPUs (AMD EPYC).", "HSE06+SOC single point with band energies, 2 runs (3 atoms, 6×6×6 k-mesh): 78 s (bands at 1 k-point) and 96 s (bands at 2 k-points) on 16 vCPUs (AMD EPYC).", "Together these used 55 vCPU-minutes."]}}